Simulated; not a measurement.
{"formula": "PtGe2", "space_group": "Pnnm", "property": "pair of antisites", "of": {"defect": "Ge and Pt on each other's sites", "charge": 0}, "method": {"name": "r²SCAN supercell, relaxed in a fixed cell", "program": "dft", "known_error": "It wasn't checked against measurement; in seven tests a larger cell changed it by up to 0.34 eV, and may change it by more where the two atoms aren't neighbours or leave their sites."}, "notes": ["Two nearby atoms of unlike elements, from among Ge and Pt, were exchanged in a supercell of 48 atoms that repeats every 10.3 Å, and all atoms were relaxed in the fixed cell.", "The values leave out spin–orbit coupling."], "caution": "The crystal's structure or ground state is in some doubt; see the notes after the results.", "structure": {"cell": {"a": 5.763, "b": 6.227, "c": 2.962}, "sites": [["Pt", "2a", 0, 0, 0], ["Ge", "4g", 0.168, 0.3732, 0]], "relaxed_in": "r²SCAN", "starting_structure": "a measured one from the Crystallography Open Database"}, "values": {"energy_to_exchange_two_nearby_atoms_eV": 2.2}, "ground_state": {"method": "r²SCAN", "program": "dft", "energy_above_hull_meV_per_atom": 16, "magnetic_order": "none"}, "notes_on_the_results": {"notes": ["The cheapest pair is Ge–Pt (2.52 Å), whose exchange takes 2.20 eV.", "The mean distance to the atoms that were nearest to each site goes from 2.53 to 2.63 Å with Pt on Ge's site (2 Ge and 2 Pt, which end at 2.43 to 2.78 Å) and from 2.54 to 2.64 Å with Ge on Pt's site (1 Pt and 5 Ge, which end at 2.51 to 2.71 Å).", "The final run's finer k-points lowered the swap's energy by 0.10 eV, which is included. A learned potential (PET-OMat) gave DFT its first guesses, and found no other low minimum by pushing the atoms around this pair, leaving aside any in which it goes back. Also relaxed: Ge–Pt (2.55 Å), 0.03 eV higher.", "The remaining notes are on the crystal's structure and ground state.", "Learned potentials relaxed some other structures of this formula and put them higher, and DFT didn't calculate them, so one may still be lower."]}, "run_times": {"this_property": ["The learned potential PET-OMat, relaxations of a supercell with an antisite pair (48 atoms, 2 defect positions): 39 s on 16 vCPUs (AMD EPYC).", "r²SCAN relaxation in a fixed cell, 3 runs (48 atoms, 3×3×3 k-mesh, 5 steps): 56 to 66 s each on 16 vCPUs (AMD EPYC), summing to 3.1 min.", "r²SCAN single point, 6 runs (48 atoms): from 70 s (3×3×3 k-mesh, spin-polarised) to 3.8 min (192 k-points) on 16 vCPUs (AMD EPYC), summing to 13 min.", "r²SCAN single point, 2 runs (6 atoms): 7 s (216 k-points) and 19 s (1,536 k-points) on 4 vCPUs (AMD EPYC).", "Together these used 4.4 vCPU-hours.", "Its runs, timed or not, include those on the perfect crystal."]}}